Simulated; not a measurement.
{"material": "amorphous Ho₀.₆Al₀.₄O₁.₅ on GaN", "family": "amorphous insulators on GaN and silicon carbide", "design": {"channel": "GaN", "host": "Ho", "guest": "Al", "share": 0.4, "nitrogen": 0}, "what": "one periodic stack of amorphous Ho₀.₆Al₀.₄O₁.₅ and GaN(0001), with two interfaces", "formula": "Al18Ga120Ho26H18N120O75", "method": "Quenched from the melt with the learned potential PET-MAD, and partly relaxed in r²SCAN (our DFT code) with the channel's inner planes held. The barriers use this stack's line-up, HSE06 edges for the channel, and dielectric-dependent PBE0 edges for the vibrating glass. The channel is two mirrored halves, whose backs are capped with hydrogen and face each other across a gap.", "check_against_measurements": {"summary": "Barriers for holes were compared with 18 photoemission values from three groups, mostly of simple oxides on GaN. A change of insulator within one group's values was 0.63 eV off, against 1.03 eV for predicting no change, but among the metal oxides alone it was hardly better than predicting no change. Barriers for electrons failed the same check (1.6 eV off, no better than no change), and oxynitrides, the interface's own dipole and the other properties are unchecked.", "properties": {"barrier for holes": {"bar": "missed, with an error in a change of 0.63 eV, where 0.5 was allowed and predicting no change gives 1.03", "least_change_taken_as_resolved": "0.65 eV"}}, "failed": {"barrier for electrons": "an error in a change of 1.63 eV, against a bar of 0.50 and 1.60 for predicting no change"}}, "known_limit": "Against 12 measured cases on GaN and SiC, ten of this method's conduction edges were within about 0.8 eV, as often high as low. MgO's was about 3 eV too low, and that of an oxide of Al and Ti 1.5 eV too high. So a change in the barrier for electrons between insulators was no better than predicting none. Where our DFT code holds a lanthanide's 4f shell in the core, it uses pslibrary's PAW files with an added f projector. That projector was set by agreement with VASP, so a repeat in VASP isn't wholly independent.", "caveats": ["The learned potential treated Ho as Y. DFT has Ho with its 4f shell in the core, so the edges leave out any 4f levels.", "By our own rule, a cell is partly crystallised if its cations' strongest Bragg peak is over half a perfect crystal's. Glassy ones have 0.15 to 0.4 of it, and some lie between.", "The hybrid's gaps of these glasses can miss those of real films by about 2 eV either way. Silica's is 9.9 eV against a measured 8.9 (Afanas'ev and Stesmans, 2000), and MgO's barriers on GaN are 2.3 eV for holes and 0.1 for electrons, against a measured 1.2 and 2.8 (Supardan and colleagues, 2019)."], "quench_ps": 13.8, "partly_crystallised": false, "strongest_bragg_peak_of_the_cations": 0.196, "barriers_ev": {"electrons": 2.051, "holes": 0.933}, "r2scan_gap_at_one_k_point_ev": 2.374, "largest_force_left_ev_angstrom": 0.084, "structure_from_learned_potential": {"lattice_angstrom": [[9.567, 5.524, 0.0], [-9.567, 5.524, 0.0], [0.0, 0.0, 45.509]], "sites_fractional": [["Ga", 0.0081, 0.5045, 0.6145], ["Ga", 0.1747, 0.8388, 0.6145], ["Ga", 0.0102, 0.0033, 0.6184], ["Ga", 0.1769, 0.3403, 0.617], ["Ga", 0.3413, 0.6758, 0.6187], ["Ga", 0.3425, 0.1701, 0.613], ["Ga", 0.5096, 0.5038, 0.6171], ["Ga", 0.673, 0.8364, 0.6179], ["Ga", 0.5086, 0.003, 0.6181], ["Ga", 0.6746, 0.336, 0.6128], ["Ga", 0.8443, 0.6708, 0.6165], ["Ga", 0.8428, 0.1701, 0.6132], ["N", 0.1739, 0.6695, 0.6018], ["N", 0.3432, 0.0038, 0.602], ["N", 0.1737, 0.1715, 0.6022], ["N", 0.3437, 0.5077, 0.6038], ["N", 0.508, 0.8373, 0.6028], ["N", 0.5085, 0.3388, 0.6012], ["N", 0.6755, 0.6703, 0.6035], ["N", 0.8421, 0.001, 0.6031], ["N", 0.6724, 0.1678, 0.6013], ["N", 0.8407, 0.504, 0.6013], ["N", 0.0065, 0.8383, 0.602], ["N", 0.0113, 0.3395, 0.6018], ["Ga", 0.1683, 0.6669, 0.5592], ["Ga", 0.335, 0.0001, 0.5591], ["Ga", 0.1664, 0.1669, 0.5595], ["Ga", 0.3347, 0.5016, 0.5603], ["Ga", 0.5009, 0.8336, 0.5601], ["Ga", 0.5009, 0.3347, 0.5586], ["Ga", 0.6678, 0.6674, 0.56], ["Ga", 0.8344, 0.9989, 0.5598], ["Ga", 0.6662, 0.1656, 0.5588], ["Ga", 0.8346, 0.5013, 0.5587], ["Ga", 0.0006, 0.8344, 0.5594], ["Ga", 0.0021, 0.3346, 0.5589], ["N", 0.0, 0.5, 0.5454], ["N", 0.1667, 0.8333, 0.5454], ["N", 0.0, 0.0, 0.5454], ["N", 0.1667, 0.3333, 0.5454], ["N", 0.3333, 0.6667, 0.5454], ["N", 0.3333, 0.1667, 0.5454], ["N", 0.5, 0.5, 0.5454], ["N", 0.6667, 0.8333, 0.5454], ["N", 0.5, 0.0, 0.5454], ["N", 0.6667, 0.3333, 0.5454], ["N", 0.8333, 0.6667, 0.5454], ["N", 0.8333, 0.1667, 0.5454], ["Ga", 0.0, 0.5, 0.5024], ["Ga", 0.1667, 0.8333, 0.5024], ["Ga", 0.0, 0.0, 0.5024], ["Ga", 0.1667, 0.3333, 0.5024], ["Ga", 0.3333, 0.6667, 0.5024], ["Ga", 0.3333, 0.1667, 0.5024], ["Ga", 0.5, 0.5, 0.5024], ["Ga", 0.6667, 0.8333, 0.5024], ["Ga", 0.5, 0.0, 0.5024], ["Ga", 0.6667, 0.3333, 0.5024], ["Ga", 0.8333, 0.6667, 0.5024], ["Ga", 0.8333, 0.1667, 0.5024], ["N", 0.1667, 0.6667, 0.4883], ["N", 0.3333, 1.0, 0.4883], ["N", 0.1667, 0.1667, 0.4883], ["N", 0.3333, 0.5, 0.4883], ["N", 0.5, 0.8333, 0.4883], ["N", 0.5, 0.3333, 0.4883], ["N", 0.6667, 0.6667, 0.4883], ["N", 0.8333, 1.0, 0.4883], ["N", 0.6667, 0.1667, 0.4883], ["N", 0.8333, 0.5, 0.4883], ["N", 0.0, 0.8333, 0.4883], ["N", 1.0, 0.3333, 0.4883], ["Ga", 0.1667, 0.6667, 0.4453], ["Ga", 0.3333, 1.0, 0.4453], ["Ga", 0.1667, 0.1667, 0.4453], ["Ga", 0.3333, 0.5, 0.4453], ["Ga", 0.5, 0.8333, 0.4453], ["Ga", 0.5, 0.3333, 0.4453], ["Ga", 0.6667, 0.6667, 0.4453], ["Ga", 0.8333, 1.0, 0.4453], ["Ga", 0.6667, 0.1667, 0.4453], ["Ga", 0.8333, 0.5, 0.4453], ["Ga", 0.0, 0.8333, 0.4453], ["Ga", 1.0, 0.3333, 0.4453], ["N", 0.0, 0.5, 0.4313], ["N", 0.1667, 0.8333, 0.4313], ["N", 0.0, 0.0, 0.4313], ["N", 0.1667, 0.3333, 0.4313], ["N", 0.3333, 0.6667, 0.4313], ["N", 0.3333, 0.1667, 0.4313], ["N", 0.5, 0.5, 0.4313], ["N", 0.6667, 0.8333, 0.4313], ["N", 0.5, 0.0, 0.4313], ["N", 0.6667, 0.3333, 0.4313], ["N", 0.8333, 0.6667, 0.4313], ["N", 0.8333, 0.1667, 0.4313], ["Ga", 0.0, 0.5, 0.3883], ["Ga", 0.1667, 0.8333, 0.3883], ["Ga", 0.0, 0.0, 0.3883], ["Ga", 0.1667, 0.3333, 0.3883], ["Ga", 0.3333, 0.6667, 0.3883], ["Ga", 0.3333, 0.1667, 0.3883], ["Ga", 0.5, 0.5, 0.3883], ["Ga", 0.6667, 0.8333, 0.3883], ["Ga", 0.5, 0.0, 0.3883], ["Ga", 0.6667, 0.3333, 0.3883], ["Ga", 0.8333, 0.6667, 0.3883], ["Ga", 0.8333, 0.1667, 0.3883], ["N", 0.1667, 0.6667, 0.3742], ["N", 0.3333, 1.0, 0.3742], ["N", 0.1667, 0.1667, 0.3742], ["N", 0.3333, 0.5, 0.3742], ["N", 0.5, 0.8333, 0.3742], ["N", 0.5, 0.3333, 0.3742], ["N", 0.6667, 0.6667, 0.3742], ["N", 0.8333, 1.0, 0.3742], ["N", 0.6667, 0.1667, 0.3742], ["N", 0.8333, 0.5, 0.3742], ["N", 0.0, 0.8333, 0.3742], ["N", 1.0, 0.3333, 0.3742], ["H", 0.3333, 1.0, 0.3518], ["H", 0.1667, 0.1667, 0.3518], ["H", 0.3333, 0.5, 0.3518], ["H", 0.5, 0.8333, 0.3518], ["H", 0.6667, 0.6667, 0.3518], ["H", 0.6667, 0.1667, 0.3518], ["H", 0.8333, 0.5, 0.3518], ["H", 0.0, 0.8333, 0.3518], ["H", 1.0, 0.3333, 0.3518], ["Ga", 0.9947, 0.493, 0.998], ["Ga", 0.1618, 0.8268, 0.0008], ["Ga", 0.9943, 0.9906, 0.0031], ["Ga", 0.1598, 0.3302, 0.0011], ["Ga", 0.3298, 0.6634, 0.9999], ["Ga", 0.3254, 0.1642, 0.9993], ["Ga", 0.4976, 0.496, 0.9981], ["Ga", 0.663, 0.8299, 0.0035], ["Ga", 0.495, 0.997, 0.9996], ["Ga", 0.6575, 0.3237, 0.9979], ["Ga", 0.8272, 0.6591, 0.0011], ["Ga", 0.8301, 0.1618, 0.0008], ["N", 0.161, 0.6597, 0.0138], ["N", 0.3278, 0.9972, 0.0128], ["N", 0.1611, 0.1622, 0.0148], ["N", 0.3308, 0.4965, 0.0131], ["N", 0.493, 0.8303, 0.0149], ["N", 0.4937, 0.3286, 0.0132], ["N", 0.6622, 0.6613, 0.0147], ["N", 0.8318, 0.9973, 0.0154], ["N", 0.6625, 0.1625, 0.014], ["N", 0.8271, 0.4904, 0.0127], ["N", 0.9955, 0.8247, 0.0154], ["N", 0.9933, 0.3301, 0.0144], ["Ga", 0.1658, 0.6652, 0.0568], ["Ga", 0.333, 0.0001, 0.0566], ["Ga", 0.1668, 0.1666, 0.0574], ["Ga", 0.3338, 0.4999, 0.0565], ["Ga", 0.4984, 0.8332, 0.0574], ["Ga", 0.4996, 0.3331, 0.0563], ["Ga", 0.666, 0.6653, 0.0574], ["Ga", 0.8335, 0.0004, 0.058], ["Ga", 0.6662, 0.1667, 0.0568], ["Ga", 0.8327, 0.4979, 0.0563], ["Ga", 0.9996, 0.8318, 0.0578], ["Ga", 0.9991, 0.3334, 0.0571], ["N", 0.0, 0.5, 0.0711], ["N", 0.1667, 0.8333, 0.0711], ["N", 0.0, 0.0, 0.0711], ["N", 0.1667, 0.3333, 0.0711], ["N", 0.3333, 0.6667, 0.0711], ["N", 0.3333, 0.1667, 0.0711], ["N", 0.5, 0.5, 0.0711], ["N", 0.6667, 0.8333, 0.0711], ["N", 0.5, 0.0, 0.0711], ["N", 0.6667, 0.3333, 0.0711], ["N", 0.8333, 0.6667, 0.0711], ["N", 0.8333, 0.1667, 0.0711], ["Ga", 0.0, 0.5, 0.1141], ["Ga", 0.1667, 0.8333, 0.1141], ["Ga", 0.0, 0.0, 0.1141], ["Ga", 0.1667, 0.3333, 0.1141], ["Ga", 0.3333, 0.6667, 0.1141], ["Ga", 0.3333, 0.1667, 0.1141], ["Ga", 0.5, 0.5, 0.1141], ["Ga", 0.6667, 0.8333, 0.1141], ["Ga", 0.5, 0.0, 0.1141], ["Ga", 0.6667, 0.3333, 0.1141], ["Ga", 0.8333, 0.6667, 0.1141], ["Ga", 0.8333, 0.1667, 0.1141], ["N", 0.1667, 0.6667, 0.1282], ["N", 0.3333, 1.0, 0.1282], ["N", 0.1667, 0.1667, 0.1282], ["N", 0.3333, 0.5, 0.1282], ["N", 0.5, 0.8333, 0.1282], ["N", 0.5, 0.3333, 0.1282], ["N", 0.6667, 0.6667, 0.1282], ["N", 0.8333, 1.0, 0.1282], ["N", 0.6667, 0.1667, 0.1282], ["N", 0.8333, 0.5, 0.1282], ["N", 0.0, 0.8333, 0.1282], ["N", 1.0, 0.3333, 0.1282], ["Ga", 0.1667, 0.6667, 0.1712], ["Ga", 0.3333, 1.0, 0.1712], ["Ga", 0.1667, 0.1667, 0.1712], ["Ga", 0.3333, 0.5, 0.1712], ["Ga", 0.5, 0.8333, 0.1712], ["Ga", 0.5, 0.3333, 0.1712], ["Ga", 0.6667, 0.6667, 0.1712], ["Ga", 0.8333, 1.0, 0.1712], ["Ga", 0.6667, 0.1667, 0.1712], ["Ga", 0.8333, 0.5, 0.1712], ["Ga", 0.0, 0.8333, 0.1712], ["Ga", 1.0, 0.3333, 0.1712], ["N", 0.0, 0.5, 0.1853], ["N", 0.1667, 0.8333, 0.1853], ["N", 0.0, 0.0, 0.1853], ["N", 0.1667, 0.3333, 0.1853], ["N", 0.3333, 0.6667, 0.1853], ["N", 0.3333, 0.1667, 0.1853], ["N", 0.5, 0.5, 0.1853], ["N", 0.6667, 0.8333, 0.1853], ["N", 0.5, 0.0, 0.1853], ["N", 0.6667, 0.3333, 0.1853], ["N", 0.8333, 0.6667, 0.1853], ["N", 0.8333, 0.1667, 0.1853], ["Ga", 0.0, 0.5, 0.2283], ["Ga", 0.1667, 0.8333, 0.2283], ["Ga", 0.0, 0.0, 0.2283], ["Ga", 0.1667, 0.3333, 0.2283], ["Ga", 0.3333, 0.6667, 0.2283], ["Ga", 0.3333, 0.1667, 0.2283], ["Ga", 0.5, 0.5, 0.2283], ["Ga", 0.6667, 0.8333, 0.2283], ["Ga", 0.5, 0.0, 0.2283], ["Ga", 0.6667, 0.3333, 0.2283], ["Ga", 0.8333, 0.6667, 0.2283], ["Ga", 0.8333, 0.1667, 0.2283], ["N", 0.1667, 0.6667, 0.2423], ["N", 0.3333, 1.0, 0.2423], ["N", 0.1667, 0.1667, 0.2423], ["N", 0.3333, 0.5, 0.2423], ["N", 0.5, 0.8333, 0.2423], ["N", 0.5, 0.3333, 0.2423], ["N", 0.6667, 0.6667, 0.2423], ["N", 0.8333, 1.0, 0.2423], ["N", 0.6667, 0.1667, 0.2423], ["N", 0.8333, 0.5, 0.2423], ["N", 0.0, 0.8333, 0.2423], ["N", 1.0, 0.3333, 0.2423], ["H", 0.3333, 1.0, 0.2648], ["H", 0.1667, 0.1667, 0.2648], ["H", 0.3333, 0.5, 0.2648], ["H", 0.5, 0.8333, 0.2648], ["H", 0.6667, 0.6667, 0.2648], ["H", 0.6667, 0.1667, 0.2648], ["H", 0.8333, 0.5, 0.2648], ["H", 0.0, 0.8333, 0.2648], ["H", 1.0, 0.3333, 0.2648], ["O", 0.7363, 0.2144, 0.9035], ["O", 0.6544, 0.8499, 0.9642], ["O", 0.2773, 0.0118, 0.7239], ["Ho", 0.017, 0.9964, 0.8122], ["Al", 0.612, 0.0493, 0.8897], ["Ho", 0.6341, 0.8023, 0.8683], ["O", 0.0991, 0.2395, 0.8104], ["O", 0.2343, 0.7229, 0.8461], ["Ho", 0.1541, 0.6123, 0.7408], ["O", 0.1716, 0.8233, 0.6541], ["O", 0.6142, 0.919, 0.9127], ["O", 0.8852, 0.2551, 0.8295], ["Al", 0.5206, 0.8775, 0.7445], ["Al", 0.8146, 0.6512, 0.8289], ["O", 0.9839, 0.0697, 0.8566], ["O", 0.2355, 0.0188, 0.8185], ["O", 0.6787, 0.3368, 0.6548], ["Ho", 0.6086, 0.333, 0.7985], ["Ho", 0.4564, 0.4587, 0.8654], ["O", 0.2935, 0.1589, 0.9578], ["O", 0.6723, 0.0078, 0.8588], ["O", 0.2191, 0.0523, 0.8862], ["O", 0.8216, 0.9846, 0.7946], ["O", 0.7197, 0.2223, 0.7799], ["Al", 0.5244, 0.33, 0.6695], ["O", 0.525, 0.6064, 0.779], ["O", 0.0127, 0.3631, 0.8776], ["Al", 0.1299, 0.1465, 0.949], ["Al", 0.2056, 0.1839, 0.6679], ["Al", 0.8342, 0.3384, 0.6672], ["O", 0.5321, 0.4907, 0.6582], ["O", 0.6848, 0.8389, 0.6585], ["O", 0.5396, 0.5874, 0.7142], ["Ho", 0.6822, 0.4955, 0.9307], ["O", 0.1212, 0.2906, 0.9622], ["O", 0.8114, 0.1421, 0.9599], ["Ho", 0.3944, 0.1473, 0.8535], ["Ho", 0.3408, 0.8822, 0.6899], ["Al", 0.3621, 0.2082, 0.7305], ["O", 0.5786, 0.8087, 0.8194], ["O", 0.6275, 0.314, 0.9577], ["O", 0.0138, 0.9735, 0.9623], ["Ho", 0.1586, 0.8284, 0.8777], ["Ho", 0.0216, 0.2483, 0.709], ["Al", 0.8399, 0.6964, 0.8856], ["O", 0.5121, 0.2875, 0.7062], ["O", 0.5729, 0.0214, 0.7203], ["O", 0.3668, 0.3542, 0.7509], ["O", 0.8413, 0.6666, 0.9606], ["O", 0.6996, 0.6945, 0.9069], ["O", 0.1979, 0.335, 0.6578], ["O", 0.1365, 0.7961, 0.9594], ["O", 0.849, 0.1964, 0.6529], ["Ho", 0.2228, 0.5556, 0.8733], ["Ho", 0.7042, 0.0222, 0.6837], ["O", 0.5108, 0.0124, 0.9587], ["O", 0.8155, 0.5263, 0.8904], ["Ho", 0.3442, 0.7038, 0.8088], ["O", 0.8655, 0.7332, 0.72], ["O", 0.4427, 0.0266, 0.889], ["O", 0.4476, 0.8974, 0.7783], ["O", 0.5183, 0.0025, 0.6582], ["Ho", 0.0516, 0.9389, 0.7142], ["Ho", 0.9572, 0.2916, 0.9277], ["O", 0.8199, 0.2697, 0.7019], ["Al", 0.8653, 0.0056, 0.754], ["Ho", 0.6744, 0.2641, 0.7361], ["Ho", 0.6766, 0.0552, 0.8133], ["Al", 0.6558, 0.9947, 0.9481], ["O", 0.2025, 0.1881, 0.7064], ["O", 0.0511, 0.1507, 0.9161], ["O", 0.4995, 0.3255, 0.8963], ["O", 0.8738, 0.0044, 0.7113], ["O", 0.8124, 0.7418, 0.7971], ["Ho", 0.89, 0.6473, 0.7608], ["Ho", 0.29, 0.9694, 0.7746], ["Ho", 0.5123, 0.6847, 0.9348], ["O", 0.3425, 0.6886, 0.6586], ["O", 0.1752, 0.6731, 0.9067], ["O", 0.3623, 0.1966, 0.6541], ["Al", 0.5326, 0.5105, 0.7483], ["O", 0.8734, 0.6749, 0.6572], ["O", 0.4441, 0.3387, 0.8254], ["O", 0.3809, 0.7495, 0.7223], ["O", 0.4588, 0.1832, 0.762], ["O", 0.9876, 0.8036, 0.9088], ["O", 0.3196, 0.6685, 0.9588], ["O", 0.1053, 0.7223, 0.7045], ["O", 0.9468, 0.1929, 0.7524], ["Al", 0.0272, 0.6748, 0.6703], ["O", 0.4366, 0.6298, 0.8891], ["O", 0.9269, 0.4704, 0.7518], ["O", 0.0152, 0.9747, 0.7602], ["O", 0.9527, 0.769, 0.8522], ["O", 0.1207, 0.7574, 0.7697], ["Al", 0.1639, 0.6583, 0.9448], ["O", 0.1957, 0.5186, 0.7816], ["Ho", 0.9615, 0.3392, 0.7849], ["Al", 0.0298, 0.2478, 0.8471], ["Al", 0.6692, 0.7804, 0.7896], ["Ho", 0.8047, 0.3547, 0.8626], ["O", 0.0557, 0.0281, 0.6581], ["Al", 0.9899, 0.8139, 0.9466], ["Ho", 0.3527, 0.5459, 0.6885], ["O", 0.8081, 0.495, 0.8197], ["O", 0.6015, 0.2, 0.8368], ["O", 0.0192, 0.4933, 0.9565], ["O", 0.6661, 0.468, 0.7563], ["O", 0.3413, 0.536, 0.8342], ["O", 0.6819, 0.6366, 0.8524], ["Al", 0.119, 0.1328, 0.8834], ["Ho", 0.4533, 0.1532, 0.9294], ["O", 0.9809, 0.5013, 0.6564], ["Ho", 0.719, 0.6947, 0.6861], ["Ho", 0.3071, 0.3961, 0.796], ["O", 0.2149, 0.3049, 0.8679], ["O", 0.6716, 0.8651, 0.7534], ["O", 0.5191, 0.5179, 0.9578], ["O", 0.1659, 0.4608, 0.7121]]}, "structure_after_r2scan": {"lattice_angstrom": [[9.567, 5.524, 0.0], [-9.567, 5.524, 0.0], [0.0, 0.0, 45.509]], "sites_fractional": [["Ga", 0.0063, 0.5046, 0.6151], ["Ga", 0.1731, 0.8384, 0.6149], ["Ga", 0.0087, 0.0033, 0.6189], ["Ga", 0.1757, 0.3408, 0.6175], ["Ga", 0.3396, 0.6755, 0.6194], ["Ga", 0.3405, 0.1701, 0.6138], ["Ga", 0.5081, 0.5039, 0.6176], ["Ga", 0.6712, 0.8369, 0.6186], ["Ga", 0.5064, 0.0025, 0.6187], ["Ga", 0.6725, 0.3359, 0.6133], ["Ga", 0.842, 0.6708, 0.617], ["Ga", 0.8409, 0.1699, 0.6139], ["N", 0.1723, 0.6691, 0.6021], ["N", 0.3415, 0.0041, 0.6023], ["N", 0.1725, 0.1719, 0.6025], ["N", 0.3424, 0.5076, 0.6041], ["N", 0.5064, 0.8373, 0.6032], ["N", 0.5068, 0.3386, 0.6016], ["N", 0.6739, 0.6708, 0.6038], ["N", 0.8407, 0.0014, 0.6035], ["N", 0.6708, 0.1679, 0.6017], ["N", 0.839, 0.5039, 0.6016], ["N", 0.005, 0.8382, 0.6023], ["N", 0.0096, 0.3395, 0.6023], ["Ga", 0.1681, 0.6669, 0.5595], ["Ga", 0.335, 0.0002, 0.5594], ["Ga", 0.1663, 0.1671, 0.5597], ["Ga", 0.3347, 0.5017, 0.5606], ["Ga", 0.5007, 0.8337, 0.5604], ["Ga", 0.5007, 0.3347, 0.5589], ["Ga", 0.6676, 0.6676, 0.5603], ["Ga", 0.8343, 0.999, 0.5601], ["Ga", 0.666, 0.1655, 0.5592], ["Ga", 0.8344, 0.5013, 0.559], ["Ga", 0.0003, 0.8344, 0.5597], ["Ga", 0.002, 0.3346, 0.5593], ["N", 0.0, 0.5, 0.5454], ["N", 0.1667, 0.8333, 0.5454], ["N", 0.0, 0.0, 0.5454], ["N", 0.1667, 0.3333, 0.5454], ["N", 0.3333, 0.6667, 0.5454], ["N", 0.3333, 0.1667, 0.5454], ["N", 0.5, 0.5, 0.5454], ["N", 0.6667, 0.8333, 0.5454], ["N", 0.5, 0.0, 0.5454], ["N", 0.6667, 0.3333, 0.5454], ["N", 0.8333, 0.6667, 0.5454], ["N", 0.8333, 0.1667, 0.5454], ["Ga", 0.0, 0.5, 0.5024], ["Ga", 0.1667, 0.8333, 0.5024], ["Ga", 0.0, 0.0, 0.5024], ["Ga", 0.1667, 0.3333, 0.5024], ["Ga", 0.3333, 0.6667, 0.5024], ["Ga", 0.3333, 0.1667, 0.5024], ["Ga", 0.5, 0.5, 0.5024], ["Ga", 0.6667, 0.8333, 0.5024], ["Ga", 0.5, 0.0, 0.5024], ["Ga", 0.6667, 0.3333, 0.5024], ["Ga", 0.8333, 0.6667, 0.5024], ["Ga", 0.8333, 0.1667, 0.5024], ["N", 0.1667, 0.6667, 0.4883], ["N", 0.3333, 1.0, 0.4883], ["N", 0.1667, 0.1667, 0.4883], ["N", 0.3333, 0.5, 0.4883], ["N", 0.5, 0.8333, 0.4883], ["N", 0.5, 0.3333, 0.4883], ["N", 0.6667, 0.6667, 0.4883], ["N", 0.8333, 1.0, 0.4883], ["N", 0.6667, 0.1667, 0.4883], ["N", 0.8333, 0.5, 0.4883], ["N", 0.0, 0.8333, 0.4883], ["N", 1.0, 0.3333, 0.4883], ["Ga", 0.1667, 0.6667, 0.4453], ["Ga", 0.3333, 1.0, 0.4453], ["Ga", 0.1667, 0.1667, 0.4453], ["Ga", 0.3333, 0.5, 0.4453], ["Ga", 0.5, 0.8333, 0.4453], ["Ga", 0.5, 0.3333, 0.4453], ["Ga", 0.6667, 0.6667, 0.4453], ["Ga", 0.8333, 1.0, 0.4453], ["Ga", 0.6667, 0.1667, 0.4453], ["Ga", 0.8333, 0.5, 0.4453], ["Ga", 0.0, 0.8333, 0.4453], ["Ga", 1.0, 0.3333, 0.4453], ["N", 0.0, 0.5, 0.4313], ["N", 0.1667, 0.8333, 0.4313], ["N", 0.0, 0.0, 0.4313], ["N", 0.1667, 0.3333, 0.4313], ["N", 0.3333, 0.6667, 0.4313], ["N", 0.3333, 0.1667, 0.4313], ["N", 0.5, 0.5, 0.4313], ["N", 0.6667, 0.8333, 0.4313], ["N", 0.5, 0.0, 0.4313], ["N", 0.6667, 0.3333, 0.4313], ["N", 0.8333, 0.6667, 0.4313], ["N", 0.8333, 0.1667, 0.4313], ["Ga", 0.0, 0.5, 0.3883], ["Ga", 0.1667, 0.8333, 0.3883], ["Ga", 0.0, 0.0, 0.3883], ["Ga", 0.1667, 0.3333, 0.3883], ["Ga", 0.3333, 0.6667, 0.3883], ["Ga", 0.3333, 0.1667, 0.3883], ["Ga", 0.5, 0.5, 0.3883], ["Ga", 0.6667, 0.8333, 0.3883], ["Ga", 0.5, 0.0, 0.3883], ["Ga", 0.6667, 0.3333, 0.3883], ["Ga", 0.8333, 0.6667, 0.3883], ["Ga", 0.8333, 0.1667, 0.3883], ["N", 0.1667, 0.6667, 0.3742], ["N", 0.3333, 1.0, 0.3742], ["N", 0.1667, 0.1667, 0.3742], ["N", 0.3333, 0.5, 0.3742], ["N", 0.5, 0.8333, 0.3742], ["N", 0.5, 0.3333, 0.3742], ["N", 0.6667, 0.6667, 0.3742], ["N", 0.8333, 1.0, 0.3742], ["N", 0.6667, 0.1667, 0.3742], ["N", 0.8333, 0.5, 0.3742], ["N", 0.0, 0.8333, 0.3742], ["N", 1.0, 0.3333, 0.3742], ["H", 0.3333, 1.0, 0.3518], ["H", 0.1667, 0.1667, 0.3518], ["H", 0.3333, 0.5, 0.3518], ["H", 0.5, 0.8333, 0.3518], ["H", 0.6667, 0.6667, 0.3518], ["H", 0.6667, 0.1667, 0.3518], ["H", 0.8333, 0.5, 0.3518], ["H", 0.0, 0.8333, 0.3518], ["H", 1.0, 0.3333, 0.3518], ["Ga", 0.9937, 0.4935, 0.9978], ["Ga", 0.16, 0.8271, 0.0007], ["Ga", 0.9933, 0.9914, 0.0027], ["Ga", 0.1582, 0.3306, 0.0005], ["Ga", 0.3284, 0.6647, 0.9997], ["Ga", 0.3241, 0.165, 0.9987], ["Ga", 0.4958, 0.4978, 0.9979], ["Ga", 0.6615, 0.8309, 0.0029], ["Ga", 0.4938, 0.9983, 0.9994], ["Ga", 0.656, 0.3253, 0.9975], ["Ga", 0.8256, 0.6596, 0.0009], ["Ga", 0.8284, 0.1626, 0.0002], ["N", 0.1597, 0.6605, 0.0138], ["N", 0.3263, 0.998, 0.0127], ["N", 0.1601, 0.1629, 0.0146], ["N", 0.3288, 0.4973, 0.013], ["N", 0.4919, 0.8315, 0.0148], ["N", 0.492, 0.3297, 0.013], ["N", 0.6612, 0.6628, 0.0145], ["N", 0.8307, 0.9981, 0.015], ["N", 0.6616, 0.1639, 0.0138], ["N", 0.8263, 0.4915, 0.0126], ["N", 0.9942, 0.8256, 0.0152], ["N", 0.9921, 0.3303, 0.0142], ["Ga", 0.1656, 0.6653, 0.0567], ["Ga", 0.3328, 0.0002, 0.0564], ["Ga", 0.1667, 0.1668, 0.0571], ["Ga", 0.3334, 0.4999, 0.0563], ["Ga", 0.4982, 0.8333, 0.0572], ["Ga", 0.4992, 0.3332, 0.0561], ["Ga", 0.6658, 0.6656, 0.0571], ["Ga", 0.8333, 0.0005, 0.0576], ["Ga", 0.6661, 0.1669, 0.0565], ["Ga", 0.8326, 0.498, 0.0561], ["Ga", 0.9993, 0.832, 0.0576], ["Ga", 0.9988, 0.3334, 0.0569], ["N", 0.0, 0.5, 0.0711], ["N", 0.1667, 0.8333, 0.0711], ["N", 0.0, 0.0, 0.0711], ["N", 0.1667, 0.3333, 0.0711], ["N", 0.3333, 0.6667, 0.0711], ["N", 0.3333, 0.1667, 0.0711], ["N", 0.5, 0.5, 0.0711], ["N", 0.6667, 0.8333, 0.0711], ["N", 0.5, 0.0, 0.0711], ["N", 0.6667, 0.3333, 0.0711], ["N", 0.8333, 0.6667, 0.0711], ["N", 0.8333, 0.1667, 0.0711], ["Ga", 0.0, 0.5, 0.1141], ["Ga", 0.1667, 0.8333, 0.1141], ["Ga", 0.0, 0.0, 0.1141], ["Ga", 0.1667, 0.3333, 0.1141], ["Ga", 0.3333, 0.6667, 0.1141], ["Ga", 0.3333, 0.1667, 0.1141], ["Ga", 0.5, 0.5, 0.1141], ["Ga", 0.6667, 0.8333, 0.1141], ["Ga", 0.5, 0.0, 0.1141], ["Ga", 0.6667, 0.3333, 0.1141], ["Ga", 0.8333, 0.6667, 0.1141], ["Ga", 0.8333, 0.1667, 0.1141], ["N", 0.1667, 0.6667, 0.1282], ["N", 0.3333, 1.0, 0.1282], ["N", 0.1667, 0.1667, 0.1282], ["N", 0.3333, 0.5, 0.1282], ["N", 0.5, 0.8333, 0.1282], ["N", 0.5, 0.3333, 0.1282], ["N", 0.6667, 0.6667, 0.1282], ["N", 0.8333, 1.0, 0.1282], ["N", 0.6667, 0.1667, 0.1282], ["N", 0.8333, 0.5, 0.1282], ["N", 0.0, 0.8333, 0.1282], ["N", 1.0, 0.3333, 0.1282], ["Ga", 0.1667, 0.6667, 0.1712], ["Ga", 0.3333, 1.0, 0.1712], ["Ga", 0.1667, 0.1667, 0.1712], ["Ga", 0.3333, 0.5, 0.1712], ["Ga", 0.5, 0.8333, 0.1712], ["Ga", 0.5, 0.3333, 0.1712], ["Ga", 0.6667, 0.6667, 0.1712], ["Ga", 0.8333, 1.0, 0.1712], ["Ga", 0.6667, 0.1667, 0.1712], ["Ga", 0.8333, 0.5, 0.1712], ["Ga", 0.0, 0.8333, 0.1712], ["Ga", 1.0, 0.3333, 0.1712], ["N", 0.0, 0.5, 0.1853], ["N", 0.1667, 0.8333, 0.1853], ["N", 0.0, 0.0, 0.1853], ["N", 0.1667, 0.3333, 0.1853], ["N", 0.3333, 0.6667, 0.1853], ["N", 0.3333, 0.1667, 0.1853], ["N", 0.5, 0.5, 0.1853], ["N", 0.6667, 0.8333, 0.1853], ["N", 0.5, 0.0, 0.1853], ["N", 0.6667, 0.3333, 0.1853], ["N", 0.8333, 0.6667, 0.1853], ["N", 0.8333, 0.1667, 0.1853], ["Ga", 0.0, 0.5, 0.2283], ["Ga", 0.1667, 0.8333, 0.2283], ["Ga", 0.0, 0.0, 0.2283], ["Ga", 0.1667, 0.3333, 0.2283], ["Ga", 0.3333, 0.6667, 0.2283], ["Ga", 0.3333, 0.1667, 0.2283], ["Ga", 0.5, 0.5, 0.2283], ["Ga", 0.6667, 0.8333, 0.2283], ["Ga", 0.5, 0.0, 0.2283], ["Ga", 0.6667, 0.3333, 0.2283], ["Ga", 0.8333, 0.6667, 0.2283], ["Ga", 0.8333, 0.1667, 0.2283], ["N", 0.1667, 0.6667, 0.2423], ["N", 0.3333, 1.0, 0.2423], ["N", 0.1667, 0.1667, 0.2423], ["N", 0.3333, 0.5, 0.2423], ["N", 0.5, 0.8333, 0.2423], ["N", 0.5, 0.3333, 0.2423], ["N", 0.6667, 0.6667, 0.2423], ["N", 0.8333, 1.0, 0.2423], ["N", 0.6667, 0.1667, 0.2423], ["N", 0.8333, 0.5, 0.2423], ["N", 0.0, 0.8333, 0.2423], ["N", 1.0, 0.3333, 0.2423], ["H", 0.3333, 1.0, 0.2648], ["H", 0.1667, 0.1667, 0.2648], ["H", 0.3333, 0.5, 0.2648], ["H", 0.5, 0.8333, 0.2648], ["H", 0.6667, 0.6667, 0.2648], ["H", 0.6667, 0.1667, 0.2648], ["H", 0.8333, 0.5, 0.2648], ["H", 0.0, 0.8333, 0.2648], ["H", 1.0, 0.3333, 0.2648], ["O", 0.7258, 0.2121, 0.9036], ["O", 0.6486, 0.8516, 0.9637], ["O", 0.2693, 0.0119, 0.7243], ["Ho", 0.0118, 0.0028, 0.8112], ["Al", 0.6022, 0.048, 0.889], ["Ho", 0.6215, 0.7993, 0.8679], ["O", 0.0913, 0.2422, 0.8102], ["O", 0.2285, 0.7232, 0.8462], ["Ho", 0.1457, 0.6136, 0.7413], ["O", 0.1674, 0.8225, 0.6545], ["O", 0.6034, 0.9172, 0.9122], ["O", 0.8763, 0.2571, 0.8296], ["Al", 0.5125, 0.8789, 0.7448], ["Al", 0.8049, 0.6507, 0.8288], ["O", 0.9753, 0.0713, 0.8558], ["O", 0.2292, 0.0218, 0.8175], ["O", 0.6743, 0.3366, 0.6554], ["Ho", 0.5988, 0.3313, 0.7987], ["Ho", 0.4482, 0.4583, 0.8653], ["O", 0.2914, 0.1587, 0.9572], ["O", 0.6648, 0.007, 0.8587], ["O", 0.2083, 0.0503, 0.8845], ["O", 0.8146, 0.9871, 0.7948], ["O", 0.713, 0.2253, 0.7806], ["Al", 0.5204, 0.3308, 0.6703], ["O", 0.5165, 0.6067, 0.7793], ["O", 0.0032, 0.3637, 0.8778], ["Al", 0.1268, 0.1461, 0.948], ["Al", 0.2006, 0.1851, 0.6688], ["Al", 0.8295, 0.3385, 0.668], ["O", 0.5298, 0.4918, 0.6588], ["O", 0.6812, 0.8415, 0.6593], ["O", 0.5321, 0.5872, 0.7145], ["Ho", 0.6727, 0.4974, 0.9304], ["O", 0.1186, 0.2902, 0.9617], ["O", 0.8082, 0.1434, 0.9593], ["Ho", 0.3841, 0.1459, 0.8528], ["Ho", 0.3329, 0.8814, 0.6904], ["Al", 0.3566, 0.2082, 0.7311], ["O", 0.5708, 0.8093, 0.8194], ["O", 0.6241, 0.3184, 0.9576], ["O", 0.0114, 0.9732, 0.9619], ["Ho", 0.1498, 0.8271, 0.8772], ["Ho", 0.014, 0.2489, 0.7098], ["Al", 0.8319, 0.6956, 0.8856], ["O", 0.5075, 0.2893, 0.707], ["O", 0.5675, 0.0237, 0.7208], ["O", 0.3604, 0.3532, 0.7519], ["O", 0.8355, 0.6657, 0.9605], ["O", 0.6923, 0.6964, 0.9069], ["O", 0.196, 0.3378, 0.6585], ["O", 0.1305, 0.7934, 0.9596], ["O", 0.8424, 0.1952, 0.6537], ["Ho", 0.215, 0.5555, 0.8731], ["Ho", 0.698, 0.0235, 0.6844], ["O", 0.5086, 0.0171, 0.9586], ["O", 0.8043, 0.5243, 0.8908], ["Ho", 0.3383, 0.7038, 0.8091], ["O", 0.8586, 0.7334, 0.72], ["O", 0.4341, 0.0288, 0.8888], ["O", 0.438, 0.8965, 0.7785], ["O", 0.512, 0.0008, 0.6589], ["Ho", 0.0435, 0.9403, 0.7155], ["Ho", 0.952, 0.2914, 0.9271], ["O", 0.8154, 0.271, 0.7027], ["Al", 0.8561, 0.0081, 0.7542], ["Ho", 0.668, 0.2635, 0.7368], ["Ho", 0.6709, 0.0569, 0.8135], ["Al", 0.6512, 0.9966, 0.9473], ["O", 0.1957, 0.1897, 0.7072], ["O", 0.0439, 0.15, 0.9157], ["O", 0.4925, 0.3285, 0.8969], ["O", 0.8672, 0.0065, 0.7118], ["O", 0.8048, 0.742, 0.7969], ["Ho", 0.8802, 0.6463, 0.7606], ["Ho", 0.2837, 0.9685, 0.7744], ["Ho", 0.5069, 0.6871, 0.9342], ["O", 0.3374, 0.6864, 0.6593], ["O", 0.1713, 0.6751, 0.9064], ["O", 0.3577, 0.1979, 0.655], ["Al", 0.5248, 0.5105, 0.7488], ["O", 0.8675, 0.6754, 0.6578], ["O", 0.4344, 0.3382, 0.8258], ["O", 0.3726, 0.7512, 0.7226], ["O", 0.453, 0.1817, 0.7623], ["O", 0.9817, 0.8011, 0.9086], ["O", 0.3171, 0.6707, 0.9587], ["O", 0.0998, 0.7225, 0.7049], ["O", 0.9368, 0.1956, 0.7527], ["Al", 0.0217, 0.6759, 0.6708], ["O", 0.4273, 0.6284, 0.8891], ["O", 0.9203, 0.473, 0.7523], ["O", 0.0073, 0.9798, 0.7602], ["O", 0.9443, 0.765, 0.8524], ["O", 0.1092, 0.7611, 0.7686], ["Al", 0.1605, 0.6582, 0.9443], ["O", 0.1882, 0.5213, 0.7823], ["Ho", 0.9536, 0.3413, 0.7852], ["Al", 0.0206, 0.2493, 0.8468], ["Al", 0.6611, 0.7804, 0.7897], ["Ho", 0.7927, 0.3531, 0.8626], ["O", 0.0516, 0.0294, 0.6587], ["Al", 0.9848, 0.812, 0.9463], ["Ho", 0.3438, 0.544, 0.6895], ["O", 0.7948, 0.4918, 0.8207], ["O", 0.5924, 0.1991, 0.8371], ["O", 0.018, 0.492, 0.9564], ["O", 0.6582, 0.4677, 0.7571], ["O", 0.3353, 0.5377, 0.8344], ["O", 0.6725, 0.6372, 0.8524], ["Al", 0.11, 0.1328, 0.8825], ["Ho", 0.4542, 0.158, 0.9287], ["O", 0.9761, 0.5014, 0.657], ["Ho", 0.7114, 0.6949, 0.6865], ["Ho", 0.2994, 0.3987, 0.7963], ["O", 0.2062, 0.307, 0.868], ["O", 0.6629, 0.8662, 0.7537], ["O", 0.5144, 0.5227, 0.9578], ["O", 0.1597, 0.4608, 0.7135]]}, "definitions": "The barrier for holes is the channel's valence edge less the insulator's, and that for electrons is the insulator's conduction edge less the channel's. By our own rule, the glass's valence edge passes over one filled level for every 20 anions, which in oxides usually puts it 0.2 to 0.7 eV under the highest, and with nitrogen can put it further. Its conduction edge passes over up to as many empty levels that are spread over fewer than ten atoms.", "run_times": ["r²SCAN and HSE06 on the channel's crystal in our DFT code (4 atoms): 11 s on 16 vCPUs (Intel Xeon).", "melt, quench and vibrations of the glass with PET-MAD, 6 runs (105 atoms): 2,509 to 5,559 s each on 4 vCPUs (AMD EPYC).", "r²SCAN relaxation of the glass in our DFT code, 6 runs (105 atoms): 148 to 268 s each on 16 vCPUs (AMD EPYC, Intel Xeon).", "levels of the glass in our DFT code, once with HSE06 and twice with dielectric-dependent PBE0, 6 runs (105 atoms): 164 to 646 s each on 16 vCPUs (AMD EPYC, Intel Xeon).", "melt and quench of the insulator on the channel with PET-MAD, 10 runs (287 atoms): 1,121 to 1,244 s each on 16 vCPUs (AMD EPYC).", "r²SCAN relaxation of the stack in our DFT code, 10 runs (377 atoms): 334 to 867 s each on 16 vCPUs (AMD EPYC, Intel Xeon)."]}